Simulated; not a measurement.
{"formula": "Y5Te5Se2", "space_group": "C2/m", "property": "orbital make-up of the electronic states", "method": {"name": "r²SCAN+rVV10, with Löwdin's projections of the states", "program": "our DFT code", "known_error": "In our tests on 61 crystals, our DFT code and VASP agreed within 0.05 eV on a centre and 1 point on a share nine times in ten, but another choice of orbitals often changes a share by 10 to 60% of itself, and typically moves a centre by 0.1 eV, or by 0.3 for an early metal's d and 0.7 for a metal's p."}, "notes": ["Our DFT code projects the states on free atoms' orbitals, made orthogonal by Löwdin's method, and our own script averages over energy, so counts and shares are approximate.", "A shell's centre is the mean energy of the middle 80% of its filled states, over all its element's atoms, and its marks are the means around their 10% and 90% points. Its count includes its share of the bonds, so a formally empty shell has one too.", "Energies are from the Fermi level, and states are counted down to −17 eV. A shell may have gaps between its marks, so its centre is a mean and needn't be a level. Weight in a distant band can pull a mark far out, and the centre too.", "Densities of states are of both spins, and are converged to about 5%, except beside narrow peaks and in dips. Those at the Fermi level are averaged over about 0.1 eV, so beside a steep edge they take in its tail.", "The rest of the states lies in shells that aren't named, such as most elements' outer s, or in no orbital, as between the atoms. Most metals' empty p shells aren't projected on, so their neighbours' counts and shares take in part of that weight.", "The d shell of Y is wide enough to take in part of the neighbours' states, so its weight in the filled states and at the Fermi level can be too high.", "These states are calculated without spin–orbit coupling, which would split Se 4p and Te 5p."], "values": {"filled_shells": {"Y 4d": {"electrons_per_atom": 1.9, "centre_eV": null, "lower_mark_eV": null, "upper_mark_eV": -1.5}, "Te 5s": {"electrons_per_atom": 1.7, "centre_eV": -12.28, "lower_mark_eV": -12.8, "upper_mark_eV": -11.4}, "Te 5p": {"electrons_per_atom": 4.6, "centre_eV": -3.86, "lower_mark_eV": -5.4, "upper_mark_eV": -2.4}, "Se 4p": {"electrons_per_atom": 4.7, "centre_eV": -4.09, "lower_mark_eV": -5.3, "upper_mark_eV": -2.9}}, "states_at_the_fermi_level_per_eV_per_atom": 0.16, "mean_states_per_eV_per_atom_in_ranges_from_the_fermi_level": {"−1.5 to 0 eV": 0.056, "−0.3 to 0 eV": 0.14, "0 to 0.3 eV": 0.31, "0 to 1.5 eV": 0.81}, "shares_at_the_fermi_level_percent": {"Y 4d": 83, "Te 5p": 8, "Se 4p": 2, "the rest": 6}, "states_at_the_fermi_level_per_eV_per_atom_of_its_element": {"Y 4d": 0.32, "Te 5s": 0.002, "Te 5p": 0.033, "Se 4p": 0.018}}, "structure": {"cell": {"a": 14.055, "b": 4.185, "c": 12.671, "beta": 105.61}, "sites": [["Y", "2a", 0, 0, 0], ["Y", "4i", 0.109, 0, 0.4093], ["Y", "4i", 0.3154, 0, 0.1938], ["Te", "2d", 0, 0.5, 0.5], ["Te", "4i", 0.2525, 0, 0.6468], ["Te", "4i", 0.3369, 0, 0.9476], ["Se", "4i", 0.0383, 0, 0.7904]], "relaxed_in": "r²SCAN+rVV10", "starting_structure": "a calculated one from the Alexandria database"}, "ground_state": {"method": "r²SCAN+rVV10", "program": "our DFT code", "energy_above_hull_meV_per_atom": 33, "magnetic_order": "none"}, "notes_on_the_results": {"notes": ["Part of Y 4d lies far down, among the s bands, which pull its lower mark down to −10.5 eV, and can pull its centre too, which comes out at −4.30 eV, so neither is given as a value.", "Within 1.5 eV of the Fermi level the density of states, per eV and atom and averaged over about 0.1 eV, is highest (1.38) at the upper end of that range. Unaveraged, it is under 0.002, as in a gap or a very light band, from about −1.43 to −0.93 eV."]}, "run_times": {"this_property": ["Our DFT code, r²SCAN+rVV10 single point with density of states (12 atoms, 243 k-points, 1,734-point k-mesh for the density of states): 93 s on 16 vCPUs (AMD EPYC)."]}}